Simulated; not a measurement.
{"formula": "Ca2PtGe3", "space_group": "P6/mmm", "property": "phonon-limited electrical resistivity", "method": {"name": "Harmonic phonons and their coupling to the electrons by linear response in PBEsol, with spin–orbit coupling, and then the Boltzmann equation, whose result our own script scales to the converged plasma energy", "program": "dft", "known_error": "In our tests on 16 heavy metals it gave 0.6 to 1.3 times the measured resistivities, and typically 0.85 times."}, "notes": ["The mesh of phonons stands for a supercell 12 Å wide. The electrons' smearing of 0.4 eV, with which the phonons were calculated, can hide a weak charge-density wave. For the sums over the Fermi surface, the phonons and their coupling were interpolated onto a much denser mesh.", "The resistivity that is given without an axis is the inverse of the conductivity's mean over directions, the mean free path is a mean too, and the plasma energy a root mean square.", "In our tests on 19 superconductors, which were without spin–orbit coupling, λ in PBEsol missed the value inferred from experiment by a factor of 1.4 on average.", "It's in PBEsol since we don't run r²SCAN's linear response with spin–orbit coupling."], "caution": "Some of these results are doubtful; see the notes after them.", "values": {"resistivity_300K_microohm_cm": 45, "resistivity_by_axis_300K_microohm_cm": {"a": 53, "c": 35}, "resistivity_rise_300K_percent_per_K": 0.35, "resistivity_77K_microohm_cm": 8.7, "resistivity_of_8nm_wire_along_best_of_three_axes_300K_microohm_cm": 50, "current_weighted_mean_free_path_300K_nm": 8.8, "drude_lifetime_300K_fs": 12, "electronic_thermal_conductivity_by_wiedemann_franz_300K_W_per_m_K": 16, "plasma_energy_eV": 2.9, "plasma_energy_by_axis_eV": {"a": 2.5, "c": 3.7}, "root_mean_square_fermi_speed_1e6_m_per_s": 0.55, "states_of_both_spins_at_fermi_level_per_eV_per_atom": 0.23, "electron_phonon_coupling_lambda": 0.3, "transport_electron_phonon_coupling": 0.34, "phonon_energy_below_which_half_of_the_transport_coupling_lies_meV": 9.7, "phonon_energy_below_which_half_of_the_resistivity_at_77K_lies_meV": 9.0}, "structure": {"cell": {"a": 8.456, "c": 4.23}, "sites": [["Ca", "1a", 0, 0, 0], ["Ca", "3f", 0.5, 0, 0], ["Pt", "2d", "1/3", "2/3", 0.5], ["Ge", "6m", 0.1672, 0.3344, 0.5]], "relaxed_in": "r²SCAN", "starting_structure": "a calculated one from the Open Quantum Materials Database"}, "ground_state": {"method": "r²SCAN", "program": "dft", "energy_above_hull_meV_per_atom": 0, "magnetic_order": "none"}, "notes_on_the_results": {"notes": ["The values aren't for the structure given, but for the one to which it relaxes again in PBEsol without spin–orbit coupling, where its volume is 2.1% smaller.", "In μΩ cm, the resistivity is 1207 times the transport coupling, λ_tr, over the square of the plasma energy in eV, times 0.97 for how fully 300 K excites the phonons, and times 0.97 for the rest: the current favours the states that scatter least, and the bands change within kT of the Fermi level. The rise with temperature and the value at 77 K are by Ziman's formula, which at 77 K lay 10 to 80% above the full Boltzmann equation in our tests.", "The wire is a square one along c, the best of three directions at right angles, whose walls scatter every electron diffusely. Wires in other directions may differ: in our two tests on cubic metals, they gave up to 7% more in NiAl, and about twice as much in ReO₃.", "The mean free path isn't scaled to the converged plasma energy, and its convergence with the mesh for the Fermi surface wasn't checked. With an eighth of the points on the mesh for the Fermi surface, the resistivity comes out 1% higher, and changes by up to 2% along single directions, and the wire's differs by 2%. The full mesh's density of states is within 3% of the converged one. The phonons' own mesh wasn't refined. At q = (0, 0, 0.5) and q = (0.5, 0, 0.5) in the reciprocal axes of the cell that is given, where a distortion would double the primitive cell, the phonons are merely interpolated, so an instability there could be missed."]}, "run_times": {"this_property": ["PBEsol single point, 2 runs (12 atoms): 7 s (54 k-points) and 21 s (432 k-points) on 4 vCPUs (AMD EPYC).", "PBEsol relaxation (12 atoms, 225 k-points, 5 steps): 20 s on 4 vCPUs (AMD EPYC).", "PBEsol+SOC DFPT electron–phonon coupling with its ground state, Boltzmann resistivity and Eliashberg equations (12 atoms, 324 k-points, 12-point q-mesh, 6,144-point fine k- and q-mesh): 54 min on 60 vCPUs (Intel Xeon).", "Together these used 54 vCPU-hours."]}}